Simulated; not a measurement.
{"formula": "AgHfTeO6", "space_group": "C2/c", "property": "electric field gradients and quadrupole couplings", "method": {"name": "r²SCAN", "program": "dft", "known_error": "In our tests on 74 crystals, none a known magnet or with a U, 83 quadrupole couplings lay typically 10% from the measured ones, but small ones can be far off, and in four salts with nearly degenerate d orbitals Fe's Mössbauer splittings were mostly 1.6 to 3 times too large."}, "notes": ["The gradients are for atoms at rest. Vzz is the tensor's principal value of largest size. A coupling is the size of eQVzz/h, for the isotope's tabulated quadrupole moment Q (Stone, IAEA, INDC(NDS)-0833, 2021). A site's number counts its element's sites in the structure's order.", "Spin–orbit coupling is left out, which can move the gradients at and beside Hf and Te. In our tests it moved some heavy elements' by next to nothing, and Bi's in Bi₂Se₃ by over half.", "The gradients are those of the magnetic state, whose order, uneven filling of the orbitals or slight distortion can give a site a gradient or an asymmetry that the structure's symmetry forbids. Where it makes a site's atoms differ, the largest is given. An NQR line leaves out the hyperfine field of that order, which would split it.", "The remaining notes are on the crystal's structure and ground state.", "r²SCAN can choose the wrong magnetic order, or give one to a crystal that really has none."], "caution": "Some of these results are doubtful; see the notes after them.", "structure": {"cell": {"a": 5.194, "b": 9.693, "c": 9.493, "beta": 91.56}, "sites": [["Ag", "4a", 0, 0, 0], ["Hf", "4e", 0, 0.3007, 0.25], ["Te", "4e", 0, 0.6265, 0.25], ["O", "8f", 0.1499, 0.4747, 0.3575], ["O", "8f", 0.1778, 0.239, 0.8601], ["O", "8f", 0.1976, 0.1435, 0.3668]], "relaxed_in": "r²SCAN", "starting_structure": "a calculated one from the Alexandria database"}, "values": {"sites": {"Ag": {"Vzz_1e21_V_per_m2": -8.3, "asymmetry": 0.47}, "Hf": {"Vzz_1e21_V_per_m2": 31.2, "asymmetry": 0.46, "isotope": "177Hf", "quadrupole_coupling_size_MHz": 2543, "highest_NQR_line_MHz": 533}, "Te": {"Vzz_1e21_V_per_m2": 6.62, "asymmetry": 0.05}, "O1": {"Vzz_1e21_V_per_m2": 9.96, "asymmetry": 0.78, "Vzz_axis": "towards a neighbouring Te", "isotope": "17O", "quadrupole_coupling_size_MHz": 6.16, "highest_NQR_line_MHz": 1.69}, "O2": {"Vzz_1e21_V_per_m2": 10.8, "asymmetry": 0.19, "Vzz_axis": "towards a neighbouring Te", "isotope": "17O", "quadrupole_coupling_size_MHz": 6.66, "highest_NQR_line_MHz": 1.98}, "O3": {"Vzz_1e21_V_per_m2": 10.3, "asymmetry": 0.89, "Vzz_axis": "towards a neighbouring Te", "isotope": "17O", "quadrupole_coupling_size_MHz": 6.36, "highest_NQR_line_MHz": 1.71}}}, "ground_state": {"method": "r²SCAN", "program": "dft", "energy_above_hull_meV_per_atom": 80, "magnetic_order": "antiferromagnetic"}, "notes_on_the_results": {"notes": ["By Löwdin's projections, O1's p orbital along the axis of Vzz holds 1.51 electrons, and the two across it 1.76 each on average; O2's p orbital along the axis of Vzz holds 1.50 electrons, and the two across it 1.76 each on average; O3's p orbital along the axis of Vzz holds 1.52 electrons, and the two across it 1.76 each on average. These counts move charge from anions to cations, so they compare only between sites with like neighbours, and to about 0.03 electron. In our tests such counts followed large changes of a gradient, but not always those of about 10%.", "Where the asymmetry is near 1, Vzz's sign and axis say little.", "The remaining notes are on the crystal's structure and ground state.", "The crystal's relaxation began in space group P-31c with 18 atoms in the primitive cell, and didn't keep that symmetry.", "Against the structure on which the magnetic orders were first compared, the lowest one's relaxation strains the crystal by up to 4.1% and shifts atoms by up to 0.48 Å.", "Without a U, the gap in r²SCAN of a compound with moments on an open d shell can be several times too narrow."]}, "run_times": {"this_property": ["r²SCAN single point with electric field gradients (36 atoms, 384 k-points, spin-polarised): 2.4 min on 16 vCPUs (AMD EPYC).", "r²SCAN single point (36 atoms, 384 k-points, spin-polarised): 4.1 min on 16 vCPUs (AMD EPYC).", "Together these used 1.7 vCPU-hours."]}}